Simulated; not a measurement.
{"material": "amorphous LaTaO₄ on 4H-SiC", "family": "amorphous insulators on GaN and silicon carbide", "design": {"channel": "4H-SiC", "host": "La", "guest": "Ta", "share": 0.5, "nitrogen": 0}, "what": "one cell of amorphous LaTaO₄", "formula": "La16Ta16O64", "method": "Quenched from the melt with the learned potential PET-MAD, which also gave the vibrations, and relaxed with its cell in r²SCAN (our DFT code). The gap with vibrations is from one snapshot, so its difference from the gap at rest is noisy. A gap is at Γ. It passes over one filled level for every 20 anions, and up to as many empty ones that are spread over fewer than ten atoms. The optical permittivity is from r²SCAN in VASP.", "check_against_measurements": {"summary": "Barriers for holes were compared with 18 photoemission values from three groups, mostly of simple oxides on GaN. A change of insulator within one group's values was 0.63 eV off, against 1.03 eV for predicting no change, but among the metal oxides alone it was hardly better than predicting no change. Barriers for electrons failed the same check (1.6 eV off, no better than no change), and oxynitrides, the interface's own dipole and the other properties are unchecked.", "properties": {"barrier for holes": {"bar": "missed, with an error in a change of 0.63 eV, where 0.5 was allowed and predicting no change gives 1.03", "least_change_taken_as_resolved": "0.65 eV"}}, "failed": {"barrier for electrons": "an error in a change of 1.63 eV, against a bar of 0.50 and 1.60 for predicting no change"}}, "known_limit": "Against 12 measured cases on GaN and SiC, ten of this method's conduction edges were within about 0.8 eV, as often high as low. MgO's was about 3 eV too low, and that of an oxide of Al and Ti 1.5 eV too high. So a change in the barrier for electrons between insulators was no better than predicting none.", "caveats": ["By our own rule, a cell is partly crystallised if its cations' strongest Bragg peak is over half a perfect crystal's. Glassy ones have 0.15 to 0.4 of it, and some lie between.", "The hybrid's gaps of these glasses can miss those of real films by about 2 eV either way. Silica's is 9.9 eV against a measured 8.9 (Afanas'ev and Stesmans, 2000), and MgO's barriers on GaN are 2.3 eV for holes and 0.1 for electrons, against a measured 1.2 and 2.8 (Supardan and colleagues, 2019)."], "quench_ps": 14.1, "partly_crystallised": false, "density_g_cm3": 6.99, "optical_permittivity_zz": 3.919, "gap_ev": {"r2scan": 4.052, "hse06": 5.102, "dielectric_dependent_pbe0": 5.915, "dielectric_dependent_pbe0_with_vibrations": 5.883}, "cations": {"La": {"anions_around": 7.312, "median_bond_angstrom": 2.524}, "Ta": {"anions_around": 5.688, "median_bond_angstrom": 1.961}}, "largest_force_left_ev_angstrom": 0.024, "structure_from_learned_potential": {"lattice_angstrom": [[11.316, 0.0, 0.0], [0.0, 11.316, 0.0], [0.0, 0.0, 11.316]], "sites_fractional": [["O", 0.1306, 0.3026, 0.1723], ["O", 0.904, 0.8397, 0.144], ["La", 0.486, 0.7896, 0.3015], ["La", 0.062, 0.7028, 0.0865], ["O", 0.567, 0.495, 0.3338], ["O", 0.1287, 0.9125, 0.0427], ["O", 0.7449, 0.9149, 0.9886], ["O", 0.0062, 0.633, 0.2676], ["Ta", 0.3391, 0.1219, 0.9225], ["La", 0.4543, 0.66, 0.6287], ["O", 0.786, 0.7897, 0.5635], ["Ta", 0.2063, 0.9526, 0.4651], ["O", 0.3435, 0.0866, 0.48], ["La", 0.2244, 0.8594, 0.8268], ["O", 0.1741, 0.3475, 0.9123], ["O", 0.6762, 0.272, 0.3437], ["La", 0.5032, 0.14, 0.2282], ["O", 0.0967, 0.4297, 0.4155], ["O", 0.9283, 0.2598, 0.386], ["O", 0.1729, 0.6961, 0.641], ["Ta", 0.8659, 0.8978, 0.7055], ["O", 0.7263, 0.3428, 0.574], ["O", 0.3631, 0.3546, 0.0734], ["Ta", 0.4039, 0.49, 0.2821], ["Ta", 0.476, 0.9993, 0.5336], ["O", 0.1107, 0.0953, 0.4779], ["La", 0.5759, 0.8755, 0.845], ["O", 0.6603, 0.6874, 0.7493], ["O", 0.4469, 0.6104, 0.1612], ["O", 0.7292, 0.9799, 0.7449], ["O", 0.692, 0.7932, 0.2493], ["O", 0.9346, 0.9725, 0.5824], ["La", 0.8808, 0.876, 0.3756], ["Ta", 0.7764, 0.6383, 0.6343], ["Ta", 0.4084, 0.6586, 0.9935], ["O", 0.6466, 0.3259, 0.8797], ["O", 0.1993, 0.2845, 0.6352], ["La", 0.9606, 0.37, 0.8847], ["O", 0.3473, 0.4917, 0.695], ["O", 0.8398, 0.5129, 0.7523], ["Ta", 0.7437, 0.2576, 0.0529], ["Ta", 0.0471, 0.6363, 0.7199], ["La", 0.9384, 0.0167, 0.0398], ["Ta", 0.2506, 0.3786, 0.7544], ["O", 0.8795, 0.2491, 0.1521], ["O", 0.2056, 0.9438, 0.6354], ["O", 0.9, 0.735, 0.7495], ["O", 0.5018, 0.1647, 0.9905], ["O", 0.2173, 0.0161, 0.289], ["O", 0.2394, 0.5064, 0.2219], ["O", 0.8214, 0.4814, 0.3922], ["O", 0.3777, 0.2799, 0.8365], ["O", 0.412, 0.7174, 0.8259], ["O", 0.0931, 0.4725, 0.737], ["Ta", 0.2604, 0.9249, 0.1557], ["La", 0.7135, 0.1961, 0.7189], ["O", 0.2937, 0.0923, 0.0759], ["O", 0.8224, 0.1781, 0.9295], ["Ta", 0.681, 0.415, 0.4298], ["O", 0.9293, 0.0413, 0.2482], ["O", 0.4985, 0.8645, 0.6388], ["O", 0.829, 0.6533, 0.0343], ["O", 0.649, 0.567, 0.5485], ["O", 0.2312, 0.7793, 0.2289], ["O", 0.5528, 0.1137, 0.6204], ["O", 0.0921, 0.6993, 0.8671], ["O", 0.0487, 0.4911, 0.0499], ["O", 0.3497, 0.8517, 0.4549], ["O", 0.8132, 0.4118, 0.0245], ["O", 0.5951, 0.3401, 0.1068], ["O", 0.3378, 0.8065, 0.021], ["O", 0.2695, 0.5707, 0.9955], ["O", 0.192, 0.0947, 0.8519], ["O", 0.3995, 0.9855, 0.8577], ["O", 0.7772, 0.0486, 0.4212], ["La", 0.074, 0.1062, 0.6788], ["Ta", 0.7486, 0.7856, 0.0926], ["O", 0.5944, 0.726, 0.0068], ["O", 0.6992, 0.1267, 0.1636], ["O", 0.9754, 0.9572, 0.8168], ["La", 0.7002, 0.5503, 0.9115], ["O", 0.3691, 0.5904, 0.4091], ["La", 0.1527, 0.6406, 0.4023], ["La", 0.194, 0.2436, 0.371], ["Ta", 0.4976, 0.3396, 0.9678], ["La", 0.9561, 0.4338, 0.2368], ["O", 0.926, 0.254, 0.7144], ["O", 0.4935, 0.5066, 0.9294], ["O", 0.948, 0.605, 0.5717], ["O", 0.4312, 0.9417, 0.1857], ["La", 0.9517, 0.3883, 0.5551], ["O", 0.5507, 0.9814, 0.3898], ["O", 0.3889, 0.3256, 0.3166], ["Ta", 0.8228, 0.1555, 0.3101], ["Ta", 0.2014, 0.4163, 0.0759], ["O", 0.0869, 0.8425, 0.4269]]}, "structure_after_r2scan": {"lattice_angstrom": [[11.461, -0.046, -0.272], [-0.046, 11.471, -0.056], [-0.272, -0.056, 11.105]], "sites_fractional": [["O", 0.138, 0.311, 0.1743], ["O", 0.9033, 0.841, 0.1452], ["La", 0.491, 0.7906, 0.3066], ["La", 0.0546, 0.7081, 0.0867], ["O", 0.5704, 0.4935, 0.3234], ["O", 0.1259, 0.9155, 0.0399], ["O", 0.7441, 0.9121, 0.9847], ["O", 0.0108, 0.6277, 0.2668], ["Ta", 0.3462, 0.1198, 0.923], ["La", 0.4614, 0.6438, 0.6339], ["O", 0.7855, 0.7831, 0.5642], ["Ta", 0.2016, 0.9561, 0.4575], ["O", 0.3425, 0.0921, 0.4794], ["La", 0.2274, 0.8607, 0.8249], ["O", 0.1723, 0.3436, 0.9146], ["O", 0.6734, 0.2674, 0.3406], ["La", 0.5015, 0.1367, 0.2303], ["O", 0.1006, 0.4331, 0.4185], ["O", 0.9299, 0.2594, 0.3864], ["O", 0.165, 0.6994, 0.6387], ["Ta", 0.8685, 0.8921, 0.7034], ["O", 0.7257, 0.3396, 0.5727], ["O", 0.3736, 0.3756, 0.088], ["Ta", 0.4062, 0.4919, 0.2813], ["Ta", 0.4658, 0.9938, 0.536], ["O", 0.1087, 0.0951, 0.4724], ["La", 0.578, 0.8761, 0.8324], ["O", 0.6609, 0.6817, 0.751], ["O", 0.4465, 0.6202, 0.1628], ["O", 0.7369, 0.9756, 0.7382], ["O", 0.693, 0.8028, 0.2519], ["O", 0.9401, 0.9609, 0.5796], ["La", 0.8792, 0.8811, 0.3769], ["Ta", 0.7767, 0.6337, 0.6385], ["Ta", 0.4078, 0.6605, 0.9911], ["O", 0.6374, 0.3233, 0.8782], ["O", 0.1871, 0.285, 0.6333], ["La", 0.9588, 0.368, 0.8824], ["O", 0.3386, 0.4872, 0.6921], ["O", 0.8365, 0.511, 0.7604], ["Ta", 0.7397, 0.2579, 0.0464], ["Ta", 0.0484, 0.6372, 0.7218], ["La", 0.932, 0.0156, 0.0381], ["Ta", 0.2443, 0.3787, 0.7561], ["O", 0.8777, 0.2444, 0.1502], ["O", 0.2115, 0.9476, 0.6308], ["O", 0.9028, 0.7327, 0.7557], ["O", 0.4996, 0.176, 0.0036], ["O", 0.2134, 0.0175, 0.2829], ["O", 0.2419, 0.5186, 0.222], ["O", 0.822, 0.4716, 0.3855], ["O", 0.3721, 0.2828, 0.8417], ["O", 0.4118, 0.7206, 0.8227], ["O", 0.0927, 0.4753, 0.7398], ["Ta", 0.2591, 0.9227, 0.1543], ["La", 0.7117, 0.1911, 0.714], ["O", 0.3021, 0.0899, 0.0768], ["O", 0.8129, 0.1747, 0.9223], ["Ta", 0.6824, 0.4123, 0.4243], ["O", 0.9196, 0.0411, 0.249], ["O", 0.4986, 0.8478, 0.6262], ["O", 0.823, 0.6519, 0.0458], ["O", 0.6533, 0.5594, 0.5451], ["O", 0.2259, 0.7806, 0.2274], ["O", 0.54, 0.0915, 0.6526], ["O", 0.0989, 0.7035, 0.8704], ["O", 0.0538, 0.4956, 0.0462], ["O", 0.3471, 0.8648, 0.4457], ["O", 0.8202, 0.4065, 0.0214], ["O", 0.6077, 0.3553, 0.1035], ["O", 0.3311, 0.8023, 0.0206], ["O", 0.2757, 0.5645, 0.9827], ["O", 0.2005, 0.0892, 0.846], ["O", 0.4071, 0.9831, 0.8657], ["O", 0.7786, 0.0542, 0.4244], ["La", 0.0713, 0.1022, 0.676], ["Ta", 0.745, 0.7868, 0.0936], ["O", 0.5933, 0.7283, 0.007], ["O", 0.6947, 0.1308, 0.159], ["O", 0.9783, 0.9582, 0.8182], ["La", 0.6994, 0.5464, 0.9178], ["O", 0.3812, 0.5943, 0.4129], ["La", 0.1606, 0.6423, 0.4009], ["La", 0.1997, 0.2509, 0.3822], ["Ta", 0.4953, 0.3485, 0.9715], ["La", 0.9605, 0.4318, 0.2321], ["O", 0.9277, 0.2487, 0.7119], ["O", 0.4937, 0.5104, 0.9245], ["O", 0.9396, 0.5985, 0.5772], ["O", 0.4301, 0.9387, 0.1916], ["La", 0.9549, 0.3866, 0.5539], ["O", 0.5506, 0.9912, 0.4004], ["O", 0.3871, 0.3339, 0.3282], ["Ta", 0.8197, 0.1569, 0.3092], ["Ta", 0.2045, 0.423, 0.0757], ["O", 0.0862, 0.8426, 0.4202]]}, "run_times": ["r²SCAN and HSE06 on the channel's crystal in our DFT code (8 atoms): 8 s on 16 vCPUs (Intel Xeon).", "melt, quench and vibrations of the glass with PET-MAD, 6 runs (96 atoms): 707 to 2,110 s each on 4 vCPUs (AMD EPYC, Intel Xeon).", "r²SCAN relaxation of the glass in our DFT code, 6 runs (96 atoms): 249 to 568 s each on 16 vCPUs (AMD EPYC).", "levels of the glass in our DFT code, once with HSE06 and twice with dielectric-dependent PBE0, 6 runs (96 atoms): 239 to 573 s each on 16 vCPUs (AMD EPYC, Intel Xeon).", "melt and quench of the insulator on the channel with PET-MAD, 10 runs (270 atoms): 1,051 to 1,424 s each on 16 vCPUs (AMD EPYC).", "r²SCAN relaxation of the stack in our DFT code, 10 runs (366 atoms): 294 to 514 s each on 16 vCPUs (AMD EPYC, Intel Xeon)."]}